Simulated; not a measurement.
{"property": "binding energies and charge levels of a defect pair", "host": "α-Al₂O₃", "formula": "Al2O3", "space_group": "R-3c", "defect": "Ca on a site of Al next to an interstitial Cu", "symbol": "Ca_Al–Cu_i", "method": "The defects' values and the gaps are calculated by DFT, and not measured. The main ones are the hybrid HSE06's, with PBE0's and r²SCAN's beside them where those were obtained. The program is the DFT code, a plane-wave PAW code, at 420 eV, with one mean-value k-point in each supercell. In every functional the cell is held at r²SCAN's lattice, and the host's sites and the distances between them are r²SCAN's. At each charge r²SCAN relaxed many starts in the small cell (sites, bonds made or broken, spins and random moves), and the best of those in the main cell. HSE06 then relaxed the best few at the charges that might be stable, with further starts where a carrier might settle on one atom. PBE0, whose gap is wider, relaxed HSE06's lowest states again. Charged cells have Kumagai and Oba's correction (Phys. Rev. B 89, 195205), by our own code, with the static permittivity. Band edges are the perfect crystal's in the same functional, a hybrid's from a coarse mesh plus r²SCAN's change to a fine one, and they aren't shifted to the measured gap. As a check of the size, r²SCAN's lowest structures were relaxed again in the large cell. There is no spin–orbit coupling, dispersion term or vibrational energy. Each run's spin is collinear and fixed. Open shells with no net spin were tried only on dangling bonds in a covalent crystal, or where some moments had turned over by themselves. Holes on separate anions were mostly tried only with parallel spins, so their net spin is undecided.", "known_error": "Against 60 measured levels of pairs, most of them in Si and none a deep one in an oxide, this method's HSE06 missed by 0.09 eV on average and by at most 0.42, so close levels or spins may be in the wrong order, and 14 of the 60 came out metastable or at or beyond a band's edge. Against 18 measured binding energies HSE06 missed by 0.21 eV on average and by at most 0.74, nearly always binding too strongly. Other functionals' values weren't checked against measurements. Levels in wide-gap oxides and nitrides are probably less sure, since they move with the share of exact exchange. The large cell moved about 95% of r²SCAN's levels and bindings by 0.09 eV or less, though it tends to move a layered host's further. Searching 61 defects again, with three times the random moves, found a lower state in HSE06 for 5 of them, by 0.2 to 0.5 eV, and at 7 of 183 stable charges.", "definitions": "The two parts are nearest neighbours of their kinds of site, and an interstitial lies beside its partner or on an atom beside it. A binding energy is the separate parts' energy less the pair's, so it's positive where they attract. At a fixed charge the parts share it in the cheapest way that their counted states allow, which may leave a hole (h⁺) or an electron (e⁻) to the crystal. At a given Fermi level each has its own stable charge, and electrons come and go at that level. A neutral defect is the lowest of its neutral state and its charged ones with their carriers given to the crystal, at the band's edge or self-trapped. Each charge has the lowest sites, shape and spin that were found for it, so a level may join states on unlike sites. Levels are thermodynamic. Stable charges, structures and unlabelled values are HSE06's. A level at or just beyond an edge is of a localised state, and may lie inside the real gap, above all where HSE06's is too narrow. Another functional's values are for the same charges, from its own valence band, and may lie outside its own gap. They're left out where no such state was obtained in it, or its lowest isn't counted. A state isn't counted if a carrier has over 30% of its weight spread on the far half of the atoms, so shallow, hydrogen-like levels are missing, and such a donor or acceptor shows as charged across the gap. Nor is one in which the host breaks down at an extreme charge, by joining its anions with more holes than the parts bring or by further atoms leaving their sites, though most that have a milder charge's shape do count, as do most pairs with v_O at +2. Such states weren't searched in full. A state's energy is its cell's less the perfect cell's, with its electrons exchanged at the valence band's top and no reservoir for its atoms. Its nearest atoms are in Å from its middle. An atom's moment is the spin in its share of the cell, which can be a neighbour's dangling bond's. A small v is a vacancy.", "notes_with_values_in_HSE06_unless_they_name_another_method": ["Some of these results are doubtful; see the notes after them."], "band_gap_eV": {"HSE06": 8.11, "PBE0": 8.86, "r2SCAN": 7.14}, "binding_energies": {"at_fixed_charge": [{"reaction": "Ca_Al(0) + Cu_i(+3) → Ca_Al–Cu_i(+3)", "binding_eV": {"HSE06": 0.66, "PBE0": 0.66, "r2SCAN": 0.63, "r2SCAN_in_the_large_cell": 0.62}}, {"reaction": "Ca_Al(0) + Cu_i(+2) → Ca_Al–Cu_i(+2)", "binding_eV": {"HSE06": 1.2, "PBE0": 1.2, "r2SCAN": 1.44, "r2SCAN_in_the_large_cell": 1.4}}, {"reaction": "Ca_Al(-1) + Cu_i(+2) → Ca_Al–Cu_i(+1)", "binding_eV": {"HSE06": 1.01, "PBE0": 1.01, "r2SCAN": 1.02, "r2SCAN_in_the_large_cell": 1.0}}, {"reaction": "Ca_Al(-1) + Cu_i(+1) → Ca_Al–Cu_i(0)", "binding_eV": {"HSE06": 0.68, "PBE0": 0.68, "r2SCAN": 0.72, "r2SCAN_in_the_large_cell": 0.72}}, {"reaction": "Ca_Al(-1) + Cu_i(-1) → Ca_Al–Cu_i(-2)", "binding_eV": {"HSE06": 0.36, "PBE0": 0.36, "r2SCAN": 0.38, "r2SCAN_in_the_large_cell": 0.43}}], "by_fermi_level_in_HSE06": [{"fermi_level": "the valence band's top", "reaction": "Ca_Al(+2) + Cu_i(+3) + 2 e⁻ → Ca_Al–Cu_i(+3)", "binding_eV": {"HSE06": -0.23}}, {"fermi_level": "mid-gap", "reaction": "Ca_Al(-1) + Cu_i(+1) → Ca_Al–Cu_i(0)", "binding_eV": {"HSE06": 0.68}}, {"fermi_level": "the conduction band's bottom", "reaction": "Ca_Al(-1) + Cu_i(-1) → Ca_Al–Cu_i(-2)", "binding_eV": {"HSE06": 0.36}}], "between_neutral_defects_in_HSE06": {"binding_eV": {"HSE06": 7.4}, "with_their_carriers_in_the_crystal": []}}, "stable_charges_in_HSE06": [3, 2, 1, 0, -2], "charge_transition_levels": [{"transition": "(+3/+2)", "above_valence_band_eV": {"HSE06": 0.23, "PBE0": 0.62, "r2SCAN": -0.37, "r2SCAN_in_the_large_cell": -0.31}, "below_conduction_band_in_HSE06_eV": 7.87}, {"transition": "(+2/+1)", "above_valence_band_eV": {"HSE06": 1.18, "PBE0": 1.56, "r2SCAN": 0.86, "r2SCAN_in_the_large_cell": 0.83}, "below_conduction_band_in_HSE06_eV": 6.93}, {"transition": "(+1/0)", "above_valence_band_eV": {"HSE06": 3.11, "PBE0": 3.5, "r2SCAN": 2.35, "r2SCAN_in_the_large_cell": 2.34}, "below_conduction_band_in_HSE06_eV": 5.0}, {"transition": "(0/-2)", "above_valence_band_eV": {"HSE06": 7.4, "PBE0": 7.78, "r2SCAN": 6.53, "r2SCAN_in_the_large_cell": 6.5}, "below_conduction_band_in_HSE06_eV": 0.71}], "levels_of_metastable_charges_between": [{"transition": "(0/-1)", "above_valence_band_eV": {"HSE06": 7.84, "r2SCAN": 6.95}, "below_conduction_band_in_HSE06_eV": 0.26}, {"transition": "(-1/-2)", "above_valence_band_eV": {"HSE06": 6.96, "r2SCAN": 6.11}, "below_conduction_band_in_HSE06_eV": 1.15}], "parts_alone": {"Ca_Al": {"stable_charges_in_HSE06": [2, 1, 0, -1], "charge_transition_levels": [{"transition": "(+2/+1)", "above_valence_band_eV": {"HSE06": 0.24, "PBE0": 0.63, "r2SCAN": -0.27, "r2SCAN_in_the_large_cell": -0.23}, "below_conduction_band_in_HSE06_eV": 7.86}, {"transition": "(+1/0)", "above_valence_band_eV": {"HSE06": 0.64, "PBE0": 1.02, "r2SCAN": 0.08, "r2SCAN_in_the_large_cell": 0.08}, "below_conduction_band_in_HSE06_eV": 7.47}, {"transition": "(0/-1)", "above_valence_band_eV": {"HSE06": 0.99, "PBE0": 1.37, "r2SCAN": 0.43, "r2SCAN_in_the_large_cell": 0.43}, "below_conduction_band_in_HSE06_eV": 7.12}]}, "Cu_i": {"stable_charges_in_HSE06": [3, 2, 1, -1], "charge_transition_levels": [{"transition": "(+3/+2)", "above_valence_band_eV": {"HSE06": 0.78, "PBE0": 1.16, "r2SCAN": 0.44, "r2SCAN_in_the_large_cell": 0.47}, "below_conduction_band_in_HSE06_eV": 7.33}, {"transition": "(+2/+1)", "above_valence_band_eV": {"HSE06": 2.78, "PBE0": 3.17, "r2SCAN": 2.05, "r2SCAN_in_the_large_cell": 2.06}, "below_conduction_band_in_HSE06_eV": 5.33}, {"transition": "(+1/-1)", "above_valence_band_eV": {"HSE06": 7.24, "PBE0": 7.62, "r2SCAN": 6.36, "r2SCAN_in_the_large_cell": 6.36}, "below_conduction_band_in_HSE06_eV": 0.87}], "levels_of_metastable_charges_between": [{"transition": "(+1/0)", "above_valence_band_eV": {"HSE06": 7.71, "PBE0": 8.1, "r2SCAN": 6.81, "r2SCAN_in_the_large_cell": 6.8}, "below_conduction_band_in_HSE06_eV": 0.4}, {"transition": "(0/-1)", "above_valence_band_eV": {"HSE06": 6.76, "PBE0": 7.14, "r2SCAN": 5.92, "r2SCAN_in_the_large_cell": 5.91}, "below_conduction_band_in_HSE06_eV": 1.34}]}}, "states": [{"method": "HSE06", "charge": 4, "stable_for_fermi_levels_eV": null, "net_spin_μB": 4, "structure": "One Ca lies 0.34 Å from a 6-fold site of Al, with 6 O at 2.09 to 2.38 Å. One Cu lies between the sites, with 6 O at 1.88 to 1.93 Å and 2 Al at 2.27 to 2.29 Å. Those two atoms are 3.96 Å apart. Its largest moments, in μB, are 1.01 on Cu, 0.52 on O, 0.46 on O, 0.46 on O, 0.41 on O and 0.19 on O.", "energy_eV": {"HSE06": -7900.958}, "of_which_Kumagai_Oba_correction_eV": 3.204}, {"method": "HSE06", "charge": 3, "stable_for_fermi_levels_eV": [0.0, 0.23], "net_spin_μB": 1, "structure": "One Ca lies 0.34 Å from a 6-fold site of Al, with 6 O at 2.07 to 2.39 Å. One Cu lies between the sites, with 6 O at 1.88 to 1.93 Å and 2 Al at 2.27 to 2.30 Å. Those two atoms are 3.95 Å apart. Its largest moments, in μB, are 1.01 on Cu, -0.48 on O, -0.44 on O, 0.19 on O, 0.16 on O and 0.15 on O. With opposed moments it may be a broken-symmetry stand-in, in which case the true spin state and the gaps to other spins may differ.", "energy_eV": {"HSE06": -7901.099}, "of_which_Kumagai_Oba_correction_eV": 2.0, "nearest_atoms": ["Ca -1.22 0.74 1.37", "Cu 1.22 -0.74 -1.37", "O -0.33 -0.72 -0.30", "O 0.46 0.64 -2.45", "O 2.05 0.61 -0.29", "O 0.40 -2.09 -2.46", "O 1.98 -2.13 -0.29", "O 2.81 -0.78 -2.46", "O -2.22 -0.99 1.92", "O 0.74 0.48 2.06", "O -2.07 2.60 1.95", "Al 1.21 -0.73 -3.64", "O -2.70 0.60 -0.36", "O -0.44 1.97 -0.39", "Al 1.27 -0.77 0.93", "O -1.93 4.70 1.79"], "next_state_found": {"method": "HSE06", "higher_by_eV": {"HSE06": 0.03}, "net_spin_μB": 3, "structure": "One Ca lies 0.35 Å from a 6-fold site of Al, with 6 O at 2.08 to 2.44 Å. One Cu lies between the sites, with 6 O at 1.89 to 1.93 Å and 2 Al at 2.28 to 2.30 Å. Those two atoms are 3.00 Å apart. Its largest moments, in μB, are 1.01 on Cu, 0.51 on O, 0.41 on O, 0.18 on O, 0.16 on O and 0.15 on O."}}, {"method": "HSE06", "charge": 2, "stable_for_fermi_levels_eV": [0.23, 1.18], "net_spin_μB": 2, "structure": "One Cu lies between the sites, with 6 O at 1.87 to 1.92 Å and 2 Al at 2.27 to 2.30 Å. One Ca lies on a 6-fold site of Al, with 6 O at 2.05 to 2.33 Å. Those two atoms are 3.88 Å apart. Its largest moments, in μB, are 1.01 on Cu, 0.19 on O, 0.16 on O, 0.16 on O, 0.15 on O and 0.15 on O.", "energy_eV": {"HSE06": -7900.864}, "of_which_Kumagai_Oba_correction_eV": 1.069, "nearest_atoms": ["Cu -1.20 0.70 1.35", "Ca 1.20 -0.70 -1.35", "O 0.34 0.70 0.30", "O -0.44 -0.68 2.44", "O -2.03 -0.64 0.27", "O -2.78 0.73 2.44", "O -0.38 2.06 2.44", "O -1.96 2.09 0.26", "O 2.07 -2.46 -1.96", "O 2.26 0.97 -1.96", "O -0.75 -0.51 -2.09", "Al -1.19 0.69 3.62", "O 0.47 -2.00 0.37", "O 2.72 -0.62 0.35", "Al -1.27 0.74 -0.95"], "next_state_found": {"method": "HSE06", "higher_by_eV": {"HSE06": 0.03}, "net_spin_μB": 2, "structure": "One Cu lies between the sites, with 6 O at 1.89 to 1.93 Å and 2 Al at 2.28 to 2.30 Å. One Ca lies on a 6-fold site of Al, with 6 O at 2.03 to 2.38 Å. Those two atoms are 2.93 Å apart. Its largest moments, in μB, are 1.00 on Cu, 0.18 on O, 0.16 on O, 0.16 on O, 0.15 on O and 0.15 on O."}}, {"method": "HSE06", "charge": 1, "stable_for_fermi_levels_eV": [1.18, 3.11], "net_spin_μB": 1, "structure": "One Cu lies between the sites, with 6 O at 1.86 to 2.03 Å and 2 Al at 2.23 to 2.27 Å. One Ca lies on a 6-fold site of Al, with 6 O at 2.06 to 2.31 Å. Those two atoms are 3.86 Å apart. Its largest moments, in μB, are 0.69 on Cu and 0.11 on O.", "energy_eV": {"HSE06": -7899.684}, "of_which_Kumagai_Oba_correction_eV": 0.377, "nearest_atoms": ["Cu -1.20 0.70 1.34", "Ca 1.20 -0.70 -1.34", "O 0.35 0.68 0.31", "O -2.78 0.74 2.41", "O -0.42 -0.77 2.48", "O -1.96 2.17 0.19", "O -2.09 -0.71 0.19", "O -0.30 2.11 2.49", "O 2.07 -2.46 -1.97", "O 2.28 0.96 -1.97", "O -0.74 -0.53 -2.09", "Al -1.15 0.68 3.57", "Al -1.28 0.73 -0.93", "O 0.47 -2.02 0.36", "O 2.73 -0.63 0.34"], "next_state_found": {"method": "HSE06", "higher_by_eV": {"HSE06": 0.43}, "net_spin_μB": 1, "structure": "One Al lies between the sites, with 6 O at 1.85 to 1.92 Å, 1 Cu at 2.24 Å and 1 Al at 2.35 Å. One Cu lies 0.38 Å from a 6-fold site of Al, with 6 O at 1.87 to 2.17 Å and 2 Al at 2.24 to 2.40 Å. One Ca lies 0.30 Å from a 6-fold site of Al, with 6 O at 2.03 to 2.33 Å. Its largest moments, in μB, are 0.72 on Cu."}}, {"method": "HSE06", "charge": 0, "stable_for_fermi_levels_eV": [3.11, 7.4], "net_spin_μB": 0, "structure": "One Cu lies between the sites, with 6 O at 2.01 to 2.12 Å and 2 Al at 2.18 to 2.28 Å. One Ca lies 0.48 Å from a 6-fold site of Al, with 6 O at 2.05 to 2.39 Å. Those two atoms are 4.91 Å apart.", "energy_eV": {"HSE06": -7896.576}, "of_which_Kumagai_Oba_correction_eV": 0, "nearest_atoms": ["Cu 0.00 0.00 2.45", "Ca 0.00 0.00 -2.45", "O -0.96 -1.47 1.47", "O -0.79 1.57 1.47", "O 1.75 -0.09 1.47", "O -1.11 1.68 -2.85", "O -0.90 -1.80 -2.85", "O 2.01 0.12 -2.85", "O -1.67 0.08 3.75", "O 0.77 -1.49 3.75", "O 0.91 1.41 3.75", "Al 0.00 0.00 0.27", "Al 0.00 0.00 4.73", "O -1.55 0.01 -0.64", "O 0.78 1.34 -0.64", "O 0.77 -1.35 -0.64"]}, {"method": "HSE06", "charge": -1, "stable_for_fermi_levels_eV": null, "net_spin_μB": 1, "structure": "One Cu lies between the sites, with 6 O at 2.10 to 2.24 Å and 2 Al at 2.15 to 2.42 Å. One Ca lies 0.64 Å from a 6-fold site of Al, with 9 O at 2.04 to 2.80 Å. Those two atoms are 4.84 Å apart. Of the host's other atoms, these have drawn apart: Al–O from 1.86 to 2.46 Å, Al–O from 1.86 to 2.46 Å and Al–O from 1.86 to 2.46 Å. Its largest moments, in μB, are 0.30 on Al, 0.23 on Cu, 0.10 on O, 0.10 on O and 0.10 on O.", "energy_eV": {"HSE06": -7888.735}, "of_which_Kumagai_Oba_correction_eV": -0.048}, {"method": "HSE06", "charge": -2, "stable_for_fermi_levels_eV": [7.4, 8.11], "net_spin_μB": 0, "structure": "One O lies between the sites, with 3 Al at 1.80 to 1.88 Å, 1 Ca at 2.18 Å, 1 O at 2.31 Å and 1 Cu at 2.35 Å. One Cu lies between the sites, with 6 O at 2.09 to 2.51 Å and 4 Al at 2.25 to 2.34 Å. One Ca lies on a 6-fold site of Al, with 7 O at 2.10 to 2.30 Å. A 4-fold site of O is empty, 1.03 Å from the O, 1.51 Å from the Cu and 3.20 Å from the Ca. Of the host's other atoms, these have drawn apart: O–Al from 1.97 to 2.63 Å.", "energy_eV": {"HSE06": -7881.779}, "of_which_Kumagai_Oba_correction_eV": 0.182, "nearest_atoms": ["O 0.20 -0.14 -0.27", "Cu -0.23 1.07 1.70", "Ca -0.43 -1.13 -2.10", "Al -0.35 -1.11 1.14", "Al 1.93 0.17 -0.71", "Al -0.52 1.59 -0.46", "Al 1.86 0.10 2.13", "O -1.42 0.17 3.17", "O -1.54 -2.78 -1.44", "O 1.26 1.76 3.01", "O 1.62 -1.40 -1.59", "O -1.52 0.66 -1.69", "O -2.15 1.50 0.67", "O 0.27 0.19 -3.81", "Al -0.50 1.61 3.91", "O 0.34 -2.50 -3.78", "O -2.01 -1.22 -3.77", "O 0.27 3.07 0.66", "O 0.99 1.63 -1.62", "O 2.61 1.44 0.64", "O -1.37 2.96 2.88", "O 2.63 -1.09 0.71"], "next_state_found": {"method": "HSE06", "higher_by_eV": {"HSE06": 0.13}, "net_spin_μB": 0, "structure": "One O lies between the sites, with 4 Al at 1.80 to 1.98 Å and 2 O at 2.16 to 2.23 Å. One Cu lies between the sites, with 6 O at 2.05 to 2.53 Å and 4 Al at 2.20 to 2.32 Å. One Ca lies on a 6-fold site of Al, with 6 O at 2.07 to 2.34 Å. A 4-fold site of O is empty, 1.23 Å from the O, 1.48 Å from the Cu and 3.11 Å from the Ca."}}], "search": {"charges_tried": [-4, -3, -2, -1, 0, 1, 2, 3, 4], "r2SCAN_relaxations_in_the_small_cell": 553, "r2SCAN_relaxations_in_the_main_cell": 60, "HSE06_relaxations": 34}, "host_crystal": {"lattice": "relaxed in r²SCAN", "primitive_cell_Å": ["-4.7587 0.0000 0.0000", "2.3794 -4.1212 0.0000", "-2.3794 1.3737 4.3315"], "atoms_Å": ["Al -4.7587 0.0000 1.9243", "Al 0.0000 -2.7474 2.4072", "Al -2.3794 -1.3737 0.2415", "Al -2.3794 -1.3737 4.0901", "O -3.3008 0.0000 3.2487", "O -1.4579 -2.7474 1.0829", "O -3.1083 -2.8586 3.2487", "O -1.6504 0.1112 1.0829", "O -0.7289 -1.2626 3.2487", "O -4.0298 -1.4849 1.0829"], "static_permittivity_in_r2SCAN_xx_yy_zz": [9.3, 9.3, 11.3], "supercells": {"small": {"atoms": 80, "nearest_image_Å": 9.5}, "main": {"atoms": 190, "nearest_image_Å": 12.7, "matrix": [[-2, -3, -1], [0, 2, -1], [3, 0, -1]], "k_point": [0.23, -0.23, -0.25]}, "large": {"atoms": 380, "nearest_image_Å": 16.1}}}, "notes_on_the_results": {"notes_with_values_in_HSE06_unless_they_name_another_method": ["Ca_Al–Cu_i(+3) has another spin within 0.1 eV, so its spin is undecided.", "Ca_Al–Cu_i(+3) fits a point charge poorly, so its correction may be off by 0.2 eV, by a rough estimate.", "Ca_Al–Cu_i(-2) has more of the host's atoms off their sites than at 0, so its further carriers may be held by the rearranged host as much as by the defect.", "Ca_Al(+2) has another spin within 0.1 eV, so its spin is undecided.", "Cu_i(-1) has more of the host's atoms off their sites than at +1, so its further carriers may be held by the rearranged host as much as by the defect.", "Cu_i(-3) has a state in which atoms of the host have left their sites to take the further electrons, which isn't counted. It would lie under the more positive charges for a Fermi level above 7.83 eV."]}, "run_times": ["search of many r²SCAN relaxations, four at a time, in the small cell, 12 runs (80 to 81 atoms): 514 to 1,209 s each on 16 vCPUs (AMD EPYC).", "r²SCAN relaxation, in the main cell, 61 runs: 32 to 191 s each on 8 vCPUs (AMD EPYC, Intel Xeon).", "HSE06 band edges, in the primitive cell (10 atoms): 9 s on 32 vCPUs (AMD EPYC).", "r²SCAN band edges, in the primitive cell, 2 runs (10 atoms): 8 to 29 s each on 32 vCPUs (AMD EPYC).", "HSE06 relaxation, in the main cell, 35 runs: 5 to 20 s each on one H100.", "r²SCAN relaxation, in the large cell: 32 s on 32 vCPUs (AMD EPYC).", "r²SCAN relaxation, in the large cell, 6 runs: 6 to 11 s each on one H100.", "PBE0 relaxation, in the main cell, 7 runs: 6 to 10 s each on one H100.", "PBE0 band edges, in the primitive cell (10 atoms): 10 s on 32 vCPUs (AMD EPYC)."]}